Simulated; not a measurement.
{"formula": "In5As3S3", "space_group": "Pmm2", "property": "band gap under pressure", "method": {"name": "r²SCAN+rVV10, from cells of slightly less and more volume with the shape and atoms relaxed, at 0 K", "program": "dft", "known_error": "In our tests of r²SCAN on nine mostly stiff crystals without moments, the gap's dE/d ln V was on average 1.0 eV from the measured one and its dE/dP 7 meV per GPa, though a soft crystal's error per GPa can be many times that."}, "caution": "Some of these results are doubtful; see the notes after them.", "values": {"gap_slope_with_pressure_meV_per_GPa": 25.5, "gap_slope_with_log_volume_eV": -0.93, "least_direct_gap_slope_with_log_volume_eV": -0.97, "hydrostatic_bulk_modulus_GPa": 36.3}, "structure": {"cell": {"a": 4.167, "b": 12.451, "c": 5.933}, "sites": [["In", "1a", 0, 0, 0], ["In", "2g", 0, 0.3485, 0.0274], ["In", "2h", 0.5, 0.1768, 0.5052], ["As", "1c", 0.5, 0, 0.2634], ["As", "2g", 0, 0.1779, 0.7669], ["S", "1b", 0, 0.5, 0.7775], ["S", "2h", 0.5, 0.3461, 0.2776]], "relaxed_in": "r²SCAN+rVV10", "starting_structure": "a calculated one, made by putting other elements into a structure from the Materials Project or the Crystallography Open Database and relaxing it with the learned potential PET-OMat"}, "ground_state": {"method": "r²SCAN+rVV10", "program": "dft", "energy_above_hull_meV_per_atom": 55, "band_gap_eV": 0.64, "magnetic_order": "none"}, "notes_on_the_results": {"notes": ["With 2% less and more volume (steps of 0.02 in ln V), and the shape and atoms relaxed, the pressure changes by +0.76 and −0.70 GPa, which is a bulk modulus of 36.3 GPa. Each 1% of volume changes a by 0.24%, b by 0.27% and c by 0.49%.", "The r²SCAN+rVV10 gap changes by +15 meV when squeezed and by −22 meV when stretched, so dE/d ln V is −0.93 eV and dE/dP is 25.5 meV per GPa.", "The least direct gap changes by +16 meV when squeezed and by −23 meV when stretched, so its dE/d ln V is −0.97 eV and its dE/dP is 26.6 meV per GPa.", "A slope of under 1 eV in the volume is within the method's error, so even its sign is unsure.", "The remaining notes are on the crystal's structure and ground state.", "At its size, the gap in r²SCAN+rVV10 is typically 20 to 40% too narrow, by our tests, and can be under half the real one."]}, "run_times": {"this_property": ["r²SCAN+rVV10 relaxation in a fixed cell, 4 runs (11 atoms, 150 k-points): from 44 s to 3.6 min (both of those: 5 steps) on 4 vCPUs, summing to 7.1 min.", "r²SCAN+rVV10 relaxation in a fixed cell, 4 runs (11 atoms, 150 k-points): from 20 s (3 steps) to 29 s (4 steps) on 16 vCPUs (AMD EPYC), summing to 95 s.", "r²SCAN+rVV10 single point with band energies, 3 runs (11 atoms, 72 k-points, bands at 23 k-points): 20 to 21 s each on 4 vCPUs (AMD EPYC), summing to 62 s.", "Together these used 58 vCPU-minutes."]}}